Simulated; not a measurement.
{"formula": "Co2Al5", "space_group": "P6_3/mmc", "property": "Bader charges", "method": {"name": "r²SCAN, with Bader's analysis of the density", "program": "our DFT code", "known_error": "In our tests on over 100 crystals, our DFT code's and VASP's mean charges of an element differed by 0.01 e in the median, and by about 0.3 e at most, in perchlorates, where our DFT code's match a calculation with all the electrons."}, "notes": ["Sites are numbered by element in the order of the structure's list, and are given only where an element's atoms differ by 0.05 e or more.", "A Bader charge is not an oxidation state: in a salt it's usually smaller, and in an alloy it also counts how the atoms share the space.", "Our own script averages the atoms' charges, and gives any maximum of the density on a bond between two like atoms of a non-metal or metalloid to those atoms.", "Electrons between the atoms, as in an electride, count as an atom's unless the density has a maximum there."], "structure": {"cell": {"a": 7.613, "c": 7.519}, "sites": [["Co", "2c", "1/3", "2/3", 0.25], ["Co", "6h", 0.8731, 0.7462, 0.25], ["Al", "2a", 0, 0, 0], ["Al", "6h", 0.5318, 0.0636, 0.25], ["Al", "12k", 0.1939, 0.3878, 0.0609]], "relaxed_in": "r²SCAN", "starting_structure": "a measured one from the Crystallography Open Database"}, "values": {"mean_charges_e": {"Co": -4.02, "Al": 1.61}, "charges_of_unlike_sites_e": {"Co1": -4.82, "Co2": -3.75}, "mean_basin_volumes_Å3": {"Co": 27.7, "Al": 7.8}}, "ground_state": {"method": "r²SCAN", "program": "our DFT code", "energy_above_hull_meV_per_atom": 0, "magnetic_order": "none"}, "run_times": {"this_property": ["Our DFT code, r²SCAN single point with Bader charges (28 atoms, 7×7×7 k-mesh): 68 s on 16 vCPUs (AMD EPYC)."]}}